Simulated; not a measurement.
{"formula": "FePd2", "space_group": "P-3m1", "property": "magnetic moments under pressure", "method": {"name": "r²SCAN, from cells of slightly less and more volume with the shape and atoms relaxed, at 0 K", "program": "dft", "known_error": "In our tests of r²SCAN on three strongly magnetic metals, the net moment's fall with pressure was within 12% of the measured one in two of them, but three times too small in YFe₂, and in 29 crystals whose d ln m/d ln V was 1 or more, another meta-GGA found no magnetic order in half, and typically differed by a factor of two in the rest."}, "notes": ["The remaining notes are on the crystal's structure and ground state.", "r²SCAN puts the magnetic metals Cr, Fe and Co too low in energy beside many of their compounds, so one that has been made can seem unstable, most of all where that element is among its competing phases.", "r²SCAN can give a metal moments that are too large, or that the real one lacks, and can choose the wrong order."], "caution": "The crystal's structure or ground state is in some doubt; see the notes after the results.", "values": {"log_moment_slope_with_log_volume": 0.31, "hydrostatic_bulk_modulus_GPa": 174}, "structure": {"cell": {"a": 2.747, "c": 6.517}, "sites": [["Fe", "1a", 0, 0, 0], ["Pd", "2d", "1/3", "2/3", 0.3187]], "relaxed_in": "r²SCAN", "starting_structure": "a calculated one from the Materials Project"}, "ground_state": {"method": "r²SCAN", "program": "dft", "energy_above_hull_meV_per_atom": 51, "magnetic_order": "ferromagnetic"}, "notes_on_the_results": {"notes": ["With 2% less and more volume (steps of 0.02 in ln V), and the shape and atoms relaxed, in the same magnetic order, the pressure changes by +3.67 and −3.29 GPa, which is a bulk modulus of 174 GPa. Each 1% of volume changes a by 0.36% and c by 0.27%.", "The integral of the spin density's size, which is 1.38 μB per atom, changes by −0.63% when squeezed and by +0.62% when stretched, so d ln m/d ln V is 0.31. The net moment changes by −0.022 and +0.022 μB per formula unit.", "The remaining notes are on the crystal's structure and ground state.", "The crystal lies 51 meV per atom above another structure of this formula, one from Alexandria in space group I4/mmm."]}, "run_times": {"this_property": ["r²SCAN relaxation in a fixed cell, 5 runs (3 atoms, 5,760 k-points, spin-polarised): from 13 s to 59 s (both of those: 3 steps) on 16 vCPUs, summing to 2.2 min."]}}